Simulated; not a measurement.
{"formula": "FeIr3", "space_group": "I4/mmm", "property": "surface energy and work function", "of": {"face": "(1 0 1)", "terminations": ["Fe, with Ir at 0.85 Å beneath it as cut", "Ir, with Ir at 0.85 Å and Ir at 1.70 Å beneath it as cut"]}, "method": {"name": "r²SCAN on a slab", "program": "dft", "known_error": "In our r²SCAN tests on four faces of Fe and Ni, work functions were 0.25 to 1.0 eV too low, and Fe's mean surface energy matched measurement; other magnets' are untested."}, "notes": ["The slab was started in the crystal's magnetic order, and no other was tried at the face.", "The surface stress is rough: in our test on one face of a metal, it went from 0.8 to 1.9 N/m with the mesh and the thickness.", "The moments are sizes, for each element's outermost atoms, however deep those lie. Each is within a sphere whose radius is about 0.4 of its atom's shortest bond, so a change in that bond at the face changes the value by that alone.", "The cut breaks 37.1 Fe–Ir (2.69 to 2.70 Å) and 24.7 Ir–Ir (2.69 to 2.70 Å) bonds per nm², for the two new faces together.", "The slab's two sides differ, so its energy and stress are their means, and any pair of numbers is in the order of the terminations.", "The slab is bare and stoichiometric. A learned potential (PET-OMat) chose its cut and starting positions, from which r²SCAN relaxed it, with its middle held. A reconstruction may have been missed, and no other thickness was tried.", "The values leave out spin–orbit coupling.", "The remaining notes are on the crystal's structure and ground state.", "r²SCAN puts the magnetic metals Cr, Fe and Co too low in energy beside many of their compounds, so one that has been made can seem unstable, most of all where that element is among its competing phases.", "r²SCAN can give a metal moments that are too large, or that the real one lacks, and can choose the wrong order."], "caution": "The crystal's structure or ground state is in some doubt; see the notes after the results.", "structure": {"cell": {"a": 3.813, "c": 7.587}, "sites": [["Fe", "2a", 0, 0, 0], ["Ir", "2b", 0, 0, 0.5], ["Ir", "4d", 0, 0.5, 0.25]], "relaxed_in": "r²SCAN", "starting_structure": "a calculated one from the Materials Project", "slab": {"atoms": 12, "thickness_A": 10.2, "surface_cell": {"a": 3.81, "b": 4.65, "gamma": 114.2}}}, "values": {"mean_surface_energy_J_per_m2": 2.92, "work_function_eV": [4.2, 5.17], "mean_tensile_surface_stress_averaged_over_directions_N_per_m": 2.3, "outer_atoms_move_out_from_slab_middle_A": [{"Fe": -0.19}, {"Ir": -0.17}], "moment_within_spheres_of_topmost_atoms_μB": [{"Fe": 3.33}, {"Fe": 3.21}], "their_moment_within_spheres_in_the_crystal_μB": [{"Fe": 3.22}, {"Fe": 3.22}]}, "ground_state": {"method": "r²SCAN", "program": "dft", "energy_above_hull_meV_per_atom": 16, "magnetic_order": "ferromagnetic"}, "notes_on_the_results": {"notes": ["Another cut of this face gives 2.92 J/m².", "The remaining notes are on the crystal's structure and ground state.", "A non-collinear magnetic order, of which none was calculated, is likely to be lower."]}, "run_times": {"this_property": ["The learned potential PET-OMat, first guess at the structure, which DFT may not use (4 atoms): 9 s on 4 vCPUs (AMD EPYC).", "The learned potential PET-OMat, screening and relaxations of candidate slabs, 3 runs (at most 96 atoms): from 24 s (1 face) to 86 s (13 faces) on 16 vCPUs (AMD EPYC), summing to 2.2 min.", "r²SCAN relaxation in a fixed cell, 4 runs (spin-polarised, cell with vacuum): from 21 s (12 atoms, 100 k-points, 4 steps) to 91 s (24 atoms, 48 k-points, 5 steps) on 16 vCPUs (AMD EPYC), summing to 3.1 min.", "r²SCAN single point, 5 runs (spin-polarised): from 21 s (12 atoms, 225 k-points, cell with vacuum) to 1.7 min (24 atoms, 96 k-points, cell with vacuum) on 16 vCPUs (AMD EPYC), summing to 4.6 min.", "r²SCAN single point, 3 runs (4 atoms, spin-polarised): from 72 s (4,050 k-points) to 2.0 min (3,960 k-points) on 4 vCPUs (AMD EPYC), summing to 4.5 min.", "Together these used 3.0 vCPU-hours.", "These runs were for 4 cuts of its faces together."]}}